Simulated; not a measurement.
{"formula": "ScPd9Ga2", "space_group": "P4/mmm", "property": "electric field gradients and quadrupole couplings", "method": {"name": "r²SCAN", "program": "our DFT code", "known_error": "In our tests on 74 crystals, 83 quadrupole couplings of various elements lay typically 10% from the measured ones, and within 25% four times in five, though small ones can be far off."}, "notes": ["The gradients are for atoms at rest. Vzz is the tensor's principal value of largest size. A coupling is the size of eQVzz/h, for the isotope's tabulated quadrupole moment Q (Stone, IAEA, INDC(NDS)-0833, 2021). A site's number counts its element's sites in the structure's order."], "caution": "Some of these results are doubtful; see the notes after them.", "structure": {"cell": {"a": 3.937, "c": 11.619}, "sites": [["Sc", "1a", 0, 0, 0], ["Pd", "1c", 0.5, 0.5, 0], ["Pd", "2e", 0, 0.5, 0.5], ["Pd", "2h", 0.5, 0.5, 0.3355], ["Pd", "4i", 0, 0.5, 0.1731], ["Ga", "2g", 0, 0, 0.339]], "relaxed_in": "r²SCAN", "starting_structure": "a calculated one from the Alexandria database"}, "values": {"sites": {"Sc": {"Vzz_1e21_V_per_m2": -0.02}, "Pd1": {"Vzz_1e21_V_per_m2": -10.7, "asymmetry": 0.0, "isotope": "105Pd", "quadrupole_coupling_size_MHz": 171, "highest_NQR_line_MHz": 51.2}, "Pd2": {"Vzz_1e21_V_per_m2": -4.56, "asymmetry": 0.19, "isotope": "105Pd", "quadrupole_coupling_size_MHz": 72.8, "highest_NQR_line_MHz": 21.7}, "Pd3": {"Vzz_1e21_V_per_m2": -3.37, "asymmetry": 0.0, "isotope": "105Pd", "quadrupole_coupling_size_MHz": 53.7, "highest_NQR_line_MHz": 16.1}, "Pd4": {"Vzz_1e21_V_per_m2": -6.18, "asymmetry": 0.23, "isotope": "105Pd", "quadrupole_coupling_size_MHz": 98.7, "highest_NQR_line_MHz": 29.3}, "Ga": {"Vzz_1e21_V_per_m2": -0.17, "asymmetry": 0.0, "Vzz_axis": "along c", "isotope": "69Ga", "quadrupole_coupling_size_MHz": 0.71, "highest_NQR_line_MHz": 0.355}}}, "ground_state": {"method": "r²SCAN", "program": "our DFT code", "energy_above_hull_meV_per_atom": 33, "magnetic_order": "none"}, "notes_on_the_results": {"notes": ["At Ga, a coarser mesh of k-points changes the gradient by 9%.", "By Löwdin's projections, Ga's p orbital along the axis of Vzz holds 0.70 electrons, and the two across it 0.68 each on average. These counts move charge from anions to cations, so they compare only between sites with like neighbours, and to about 0.03 electron. In our tests an imbalance of under 0.2 electron followed the gradient poorly.", "The gradient at Pd1, Pd2, Pd3 and Pd4 is what is left of large parts that cancel. In our repeats of gradients over 0.3 × 10²¹ V/m² that passed our other checks, our DFT code's and VASP's sizes differed by over a quarter at 3 of 36 sites of Pd and 12 of 55 of Pt.", "At Sc, Pd1, Pd2, Pd3 and Pd4, a coarser mesh of k-points may change the gradient by up to a quarter, or by 0.04 × 10²¹ V/m² where it is small.", "At Sc the asymmetry comes out as 0.00, and 45Sc's coupling and highest NQR line as 0.099 and 0.021 MHz. Only Vzz is given as a value, and it shows only that the gradient is near zero, since in a metal so small a one may be mostly the k-mesh's noise."]}, "run_times": {"this_property": ["Our DFT code, r²SCAN single point with electric field gradients (12 atoms, 1,024 k-points): 15 s on 16 vCPUs (AMD EPYC).", "Our DFT code, r²SCAN single point with electric field gradients (12 atoms, 486 k-points): 19 s on 4 vCPUs (AMD EPYC).", "Our DFT code, r²SCAN single point (12 atoms, 486 k-points): 35 s on 4 vCPUs (AMD EPYC).", "Together these used 7.6 vCPU-minutes."]}}